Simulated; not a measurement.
{"formula": "LaPd4As2", "space_group": "Cmmm", "property": "orbital make-up of the electronic states", "method": {"name": "r²SCAN, with Löwdin's projections of the states", "program": "our DFT code", "known_error": "In our tests on 61 crystals, our DFT code and VASP agreed within 0.05 eV on a centre and 1 point on a share nine times in ten, but another choice of orbitals often changes a share by 10 to 60% of itself, and typically moves a centre by 0.1 eV, or by 0.3 for an early metal's d and 0.7 for a metal's p."}, "notes": ["Our DFT code projects the states on free atoms' orbitals, made orthogonal by Löwdin's method, and our own script averages over energy, so counts and shares are approximate.", "A shell's centre is the mean energy of the middle 80% of its filled states, over all its element's atoms, and its marks are the means around their 10% and 90% points. Its count includes its share of the bonds, so a formally empty shell has one too.", "Energies are from the Fermi level, and states are counted down to −12 eV, or −17 for La 5d, As 4s and As 4p. A shell may have gaps between its marks, so its centre is a mean and needn't be a level. Weight in a distant band can pull a mark far out, and the centre too.", "Densities of states are of both spins, and are converged to about 5%, except beside narrow peaks and in dips. Those at the Fermi level are averaged over about 0.1 eV, so beside a steep edge they take in its tail.", "The rest of the states lies in shells that aren't named, such as most elements' outer s, or in no orbital, as between the atoms. Most metals' empty p shells aren't projected on, so their neighbours' counts and shares take in part of that weight.", "The d shell of La is wide enough to take in part of the neighbours' states, so its weight in the filled states and at the Fermi level can be too high.", "The f shell of La is empty in the free atom, so its count is mixed in from other states, and its weight in the filled states and at the Fermi level depends much on the projection."], "caution": "The crystal's structure or ground state is in some doubt; see the notes after the results.", "values": {"filled_shells": {"La 5d": {"electrons_per_atom": 1.9, "centre_eV": -2.99, "lower_mark_eV": null, "upper_mark_eV": -0.4}, "La 4f": {"electrons_per_atom": 0.2, "centre_eV": -2.34, "lower_mark_eV": -5.0, "upper_mark_eV": -0.4}, "Pd 4d": {"electrons_per_atom": 9.3, "centre_eV": -3.0, "lower_mark_eV": -5.0, "upper_mark_eV": -1.3}, "As 4s": {"electrons_per_atom": 1.5, "centre_eV": -12.0, "lower_mark_eV": -13.2, "upper_mark_eV": -6.2}, "As 4p": {"electrons_per_atom": 3.5, "centre_eV": -4.33, "lower_mark_eV": -6.4, "upper_mark_eV": -0.9}}, "states_at_the_fermi_level_per_eV_per_atom": 0.42, "mean_states_per_eV_per_atom_in_ranges_from_the_fermi_level": {"−1.5 to 0 eV": 0.65, "−0.3 to 0 eV": 0.38, "0 to 0.3 eV": 0.46, "0 to 1.5 eV": 0.38}, "shares_at_the_fermi_level_percent": {"Pd 4d": 36, "As 4p": 21, "La 5d": 19, "As 4s": 4, "La 4f": 2, "the rest": 17}, "states_at_the_fermi_level_per_eV_per_atom_of_its_element": {"La 5d": 0.57, "La 4f": 0.061, "Pd 4d": 0.27, "As 4s": 0.064, "As 4p": 0.31}}, "structure": {"cell": {"a": 4.375, "b": 13.179, "c": 4.456}, "sites": [["La", "2a", 0, 0, 0], ["Pd", "4i", 0, 0.3207, 0], ["Pd", "4j", 0, 0.1821, 0.5], ["As", "4j", 0, 0.4015, 0.5]], "relaxed_in": "r²SCAN", "starting_structure": "a calculated one from the Alexandria database"}, "ground_state": {"method": "r²SCAN", "program": "our DFT code", "energy_above_hull_meV_per_atom": 56, "magnetic_order": "none"}, "notes_on_the_results": {"notes": ["Part of La 5d lies far down, among the s bands, which pull its lower mark down to −8.1 eV, so that isn't given as a value.", "Within 1.5 eV of the Fermi level the density of states, per eV and atom and averaged over about 0.1 eV, is highest (0.92) at −0.75 eV. Within 1.5 eV of the Fermi level it is lowest (0.32) at +0.55 eV.", "The remaining notes are on the crystal's structure and ground state.", "The crystal lies 56 meV per atom above another structure of this formula, one from Alexandria in space group P4_2/mnm."]}, "run_times": {"this_property": ["Our DFT code, r²SCAN single point with density of states (7 atoms, 648 k-points, 3,840-point k-mesh for the density of states): 39 s on 16 vCPUs (Intel Xeon)."]}}